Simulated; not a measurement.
{"film": "HfN", "face": "HfN(100)", "precursor": "HfI4", "co_reactants": ["NH3", "H2"], "about": "A calculated cycle of thermal atomic layer deposition (ALD), in growth on one face of the film itself, so it says nothing of nucleation on another material. Its values are calculated, and use a measurement only where they say so. The precursor and the process may never have been tried, and volatility wasn't calculated. * marks an adsorbed species, (g) a gas and (s) a solid. Formulas show which atoms are joined, and no multiple bonds.", "caveat": "In rev-vdW-DF2's tests of this slab with Cl, CO and an adatom, a finer k-mesh than the energies' moved an energy of adsorption by up to 0.02 eV (1.1%), a wider cell (where the site was the same) by 0.01 eV (0.6%), and more held layers by 0.07 eV (3.0%), where the percentages are of those energies' mean size. Its low work function can bring the program's warning of density in the vacuum, but 7.5 Å more vacuum moved the energies of NH₃, NH₂ and Br by at most 0.001 eV (0.1% of their binding). Vibrations are taken on a rigid slab, so by the reduced mass the stretch of a bond to one of its N, other than H's, can be a quarter or more too low.", "series": ["Thermal ALD on HfN(100) with NH3 and then H2, in which the metal's precursor changes", "Thermal ALD on HfN(100) from HfI4, in which the co-reactant changes", "Thermal ALD from HfI4 and NH3 and then H2, in which the film or its face changes"], "conditions": "HfI4 at 10 Pa for 2 s, then NH3 at 100 Pa for 10 s, then H2 at 100 Pa for 10 s, each followed by 5 s in vacuum.", "method": {"slab": "The slab was cut from the crystal at rev-vdW-DF2's lattice (a = 4.529 Å), and is 6.9 Å thick, with its lowest 50% of atoms held and Hf and N outermost. In rev-vdW-DF2 it had the lowest surface energy of 6 endings with the film's own formula, of 6 low-index faces that aren't polar, each in its smallest cell.", "dft": "Plane-wave PAW DFT in our DFT code. Each adsorbed fragment and each step was calculated alone on a slab about 11 to 14 Å wide. Learned potentials proposed poses and paths, and rev-vdW-DF2 gave the structures and the adsorbates' harmonic vibrations. r²SCAN+rVV10, optB88-vdW and RPBE are single points on those. optB88-vdW is close kin to rev-vdW-DF2, so their agreement shows little. RPBE has no dispersion, and can leave a molecule unbound on those structures, which acts as a false barrier to its landing, so its kinetics means little for bulky precursors.", "network": "The steps were listed by rule: the loss of each ligand, the scissions of small fragments, chosen transfers of H and of ligands, and the ways to volatile products. A step outside that list may be faster. A metal complex or silane that any of our cycles doses is taken only in the pose in which it lands, even where a step makes it on the face. Some have a form that is lower by 0.2 to about 2 eV, so such a step can be far too slow. On a nitride the metal can also take one NH3, or a fragment of it, which may have fewer H as ligands leave. It keeps that while its other ligands leave in one assumed order. The metal and its N then join a nitride as at a kink, bare or with one adsorbed O, or in the further run with one halogen, and nitrides can grow in every run. No N bridges two adsorbed metal atoms, and the slab's own N can be bonded to, but leaves only by way of the solid. An amine or a hydrazine gives the metal N only by breaking on the face. For crowding, species with only N, H and the metal count as a co-reactant's, whichever reactant brought their N.", "rates": "Harmonic transition-state theory, on the adsorbates' own modes less a saddle's lowest, with those under 50 cm⁻¹ raised to that, and ideal gases with their full entropy. There's no tunnelling, and equivalent paths count once. Diffusion and a molecule's landing in its adsorbed state are assumed to have no barrier. An atom joins or leaves a solid, with no barrier, as a bare adatom. On a flat face a lone one usually lies well above the solid, so the last ligand may leave more easily at a real step or island. A metal atom can also do so with one of the face's O, as at a kink, and in a further run with one halogen. Either can give etching, which may or may not be real. Where DFT's layers of a compound film's own elements, or of Al or Zn, gather into islands, atoms also pass straight between those and the solids, which can speed etching as well as growth, though a step's values are a lone adatom's. Other atoms first have to leave theirs.", "simulation": "Our own mean-field rate equations, with 15 sites a nm² and nothing fitted to measurements, ran from the clean face for up to 100 cycles. Residues can go on building up for thousands, so even a growth that isn't marked as still changing may later fall, or stop. By-products never return, one with a metal, Si or B but no C or H leaves no faster than its vapour pressure in that functional allows (where it isn't also a reactant, and the calculated solids and 100 Pa of O2 can make it up; RPBE's is often many powers of ten above the others', and can give false etching), and the face keeps its structure. In a cycle, residues stay on top and block the face, and a solid that their chemical potentials favour is only noted. The precursor was also run by itself, on the steps that all its cycles on this face share, and once more with its metal's carbides, nitrides, oxides and phosphides free to grow and one atomic layer of the film within reach. Any carbon of its own can also become graphite, with no barrier, in a third such run, and in no other. In those three its own O, and its N except on a nitride, are crowded as its other fragments are. No other solid has a surface of its own, so the model can miss the growth of an oxide that ends a real window. The cycles ended sooner only where they repeated exactly, or were very slow to integrate. Any others are marked as still changing if their deposit varied by over 5% plus 0.005 atoms a nm² in the last 30, unless they swing. A swing's mean can depend on the time steps. The metal and each calculated compound of the film's two elements can grow, with no barrier to nucleation or to mixing, though a bare metal atom reaches a compound only through its pure solid, and one atomic layer of the earlier film can react in each cycle, or in the whole of a reactant's run by itself. Many windows rest on that depth. Bare foreign adatoms that are under 1e-20 a site name no solid, unless the face also holds islands of them, or bare carbon chains.", "crowding": "A fragment's binding weakens as in DFT's layers of it, or of one with the same two or more atoms other than H, and steeply beyond the densest, which a small cell can make too sharp for a large ligand. Any other, and NH3, is raised by the layer's spreading pressure times its van der Waals footprint, and if it's volatile by at most its binding. Any attraction in DFT's layers is left out, unless single atoms gather into islands. A gas with a calculated vapour pressure counts as volatile above 1e-4 Pa, a sharp switch that can itself start or stop the growth. Only this cycle's own layers lend their curves, so another cycle on this face may crowd the same fragment differently. A molecule that may lie on top of the layer takes almost no room, so one that evaporates slowly can pile up past a layer. A metal complex's saddle is raised as its reactants are, and any other by the mean of its two sides. There are no hydrogen bonds between unlike species, so NH3 and H2O are hindered too much. In 5678 of our rev-vdW-DF2 calculations of a fragment or a saddle in a layer of another, made after this rule was chosen, the mean rise was 0.52 eV, and 0.80 eV by this rule, whose mean error was 0.50 eV (77% of the rises' mean size). 40% of those layers were of O, CO, Cl or F, and 75% on pure metals. A full layer can jam, since a step's products need their whole size in it, which can give a false lack of growth. Growth can be very sensitive to those sizes: making one residue 7% smaller cut one cycle's a hundredfold, and giving fragments that differ only in H their own sizes, in place of one, moved some onsets by over 200 K, in several functionals alike. The model also assumes that H crowds only H, that bare metal atoms crowd only each other, that a co-reactant's own O, N, halogen, Si, B, Al or Zn species crowd only each other (but for O beside a halide or oxide precursor), and that all the rest crowd each other. In DFT's layers those groups do crowd each other. The assumption stands in for a real layer's defects and for reactions on top of it, so the groups' amounts can add up to more than a real face holds. One further run has a single group."}, "checks_against_measurements": ["This model missed our pass mark against published processes (70% of each outcome right, and temperatures within 50 K, better than guessing their median and 75% in order). So did an earlier version, whose cases guided its changes. It ran at its own doses, on flat faces, and is fitted to no case, but wasn't built blind to any. Growth counted, self-limited or not, at any temperature that the paper tried, unless one foreign solid stayed favoured. The figures are rev-vdW-DF2's. Its new cases are too few for a pass. Of 6 processes that grew the metal, it grew it in 3, but all of those are just old cases with one more dose. In 6 that grew an oxide or a nitride, it grew no metal, but nothing else either. For 7 precursors, its temperatures of decomposition were a mean 219 K from the published ones (42% of the absolute temperature; +162 K with its sign), or 120 K (23%; +40 K) if their carbon can become graphite, against 85 K for guessing their median. Many of the published ones are only upper bounds, and one is disputed. On the old cases, which are no test of the changes, it grew the metal in 19 of the 24 that did (RPBE in 4, and rev-vdW-DF2 in 2 if every adsorbate crowds every other), and wrongly in 3 of the 11 that didn't. It was off by 78 K (16%; +58 K) in 18 lowest reported temperatures of growth, against 47 K for guessing, and by 267 K (50%; +255 K) in 8 of decomposition, or 126 K (24%; +37 K) with graphite, against 86 K. Temperatures outside 50 to 650 °C count as those ends, and without graphite 9 of the 15 precursors didn't decompose below 650 °C. Most of the processes that grew the metal burn the ligands of Ru, Rh or Ir, and none confirms the model's growth from a chloride, or of a silicide or an aluminide.", "The model also missed our pass mark on published processes for Co, Cu, Ni, Pt, W and four nitrides, with no silicide or aluminide among them. They were listed beforehand, but the model was then changed after runs on closely related cycles, and a few weren't calculated. In rev-vdW-DF2 it grew the metal in 13 of 15 that did (7 if every adsorbate crowds every other, and 4 in RPBE), though two of those were only a Cu precursor's own decomposition. The count stayed at 13 until more of nitrogen's steps were added, which made it 14, but that came after these results had been seen, so the gain is no test. It grew the metal in just 2 of 12 more that had been set aside as poorer tests. It grew a conducting nitride in 2 of 10 that did, and only from 450 °C. Of 28 that gave an oxide, another nitride or nothing, it wrongly grew the conductor in 11 (4 with that crowding), and nothing in 14. With O₂ or O₃ as the only co-reactant, all 12 processes of Co, Cu, Ni and W really gave oxides, but it gave the metal in 7. It was off by a mean 122 K (23% of the absolute temperature; +89 K with its sign) in 11 lowest reported temperatures of growth, most of all on the nitrides, against 79 K for guessing their median. In 11 temperatures of decomposition, many only bounds and none on Cu or Ni, it was off by 264 K (51%; +264 K), or 135 K (26%; +84 K) with graphite, against 66 K. Those figures count as 650 °C the 2 that didn't grow below that, and the 7 that didn't decompose (1 with graphite).", "Against the tabulated enthalpies of 26 whole reactions of 12 precursors (halides, carbonyls and RuO₄), for each molecule of precursor, the mean absolute error was 1.57 eV (47% of the mean size) in rev-vdW-DF2, 1.59 (47%) in r²SCAN+rVV10, 1.94 (57%) in optB88-vdW and 1.76 (52%) in RPBE. Every one was too far uphill in every method, so the methods' spread doesn't show this error. VASP repeated three of them in all but RPBE, and was a further 0.05 to 0.36 eV uphill (2% to 13% of the error). In rev-vdW-DF2, 93 differences between them of over 0.3 eV (5.1 on average) were 15% off, and 95% had the right sign. So rev-vdW-DF2 missed our pass mark (0.5 eV and 15%). For 3 that burn two precursors' ligands, the mean absolute error was 5.53 eV (8.9% of the mean size) in rev-vdW-DF2, 4.46 (7.1%) in r²SCAN+rVV10, 5.67 (9.1%) in optB88-vdW and 4.88 (7.8%) in RPBE. So rev-vdW-DF2 missed our pass mark (the same).", "Against 15 barriers of small molecules on Ru, Rh, Ir and NiAl, derived from measurements (three are those of functionals that match molecular beams, one of them RPBE), the mean absolute error was 0.41 eV (46% of the mean size) in rev-vdW-DF2, 0.50 (55%) in r²SCAN+rVV10, 0.35 (39%) in optB88-vdW and 0.16 (18%) in RPBE. On average rev-vdW-DF2 put the 7 from the gas 0.56 eV (77%) too low, the 5 splittings on the surface 0.29 eV (31%) too low and the 3 recombinations 0.28 eV (22%) too high. In rev-vdW-DF2, 29 differences between them of over 0.2 eV (0.87 on average) were 58% off, and 86% had the right sign. So rev-vdW-DF2 missed our pass mark (0.2 eV and 25%, with differences under 50% off and 85% right in sign). RPBE met it. Trends between faces are barely tested. No measured case had a halogen, a precursor or a large ligand, or was on Mo or a silicide.", "Against 9 binding energies of H, O and small molecules on Ru, Rh and Ir, derived from measurements, the mean absolute error was 0.33 eV (29% of the mean size) in rev-vdW-DF2, 0.49 (43%) in r²SCAN+rVV10, 0.33 (29%) in optB88-vdW and 0.29 (25%) in RPBE. In rev-vdW-DF2, all of them were too strong. RPBE's error is mostly that of NH₃ and two alkanes, which it binds too weakly or not at all. In rev-vdW-DF2, 7 differences between them of over 0.2 eV (0.61 on average) were 25% off, and 100% had the right sign. So rev-vdW-DF2 missed our pass mark (0.2 eV and 25%, with differences under 50% off and 85% right in sign). Trends between faces are barely tested. No measured case had a halogen, a precursor or a large ligand, or was on Mo or a compound."], "this_network": {"fragments": 51, "steps": {"with a saddle": 87, "with no saddle on their lowest proposed path": 2, "with an estimated top": 17, "dropped, since a fragment of theirs falls apart by itself": 2, "left out for want of a value": 5}, "layers": 7, "left_out": ["Hf(NH2)(HI)I* → Hf(NH2)I* + HI*", "Hf(NH2)I4* + H* → Hf(NH2)I3* + HI*", "Hf(NH2)I2* + H* → Hf(NH2)I* + HI*", "Hf(NH)I2* → Hf(HI)NI*", "Hf(NH2)I* → Hf(HI)(NH)*"]}, "how_steps_are_given": "Each functional's list is the reaction energy and the barrier (electronic, in eV), and log10 of the rate constant per second at 200, 300 and 400 °C. All are for the bare face, and count from reactants that lie apart, so crowding changes them. A rate is the constant times each reactant's coverage, and a landing's is for one site at its dose's pressure. The bonds and the prefactor are rev-vdW-DF2's, and the prefactor goes with the electronic barrier at 300 °C. The lists of fastest steps rank only scissions, chosen transfers and desorption, and not additions or most other reverse steps, which may be faster.", "cycle": {"simulation": "rev-vdW-DF2's at 575 °C", "outcome": "self-limited growth; a dose converts or removes nearly all of the main solid within reach, so the amounts may depend on that assumed depth", "its last cycle's balance for each Hf atom, to two figures, without traces but with side reactions, which an endless supply of gas can make huge": "HfI4(g) + 86000 NH3(g) → 0.03 Hf3N4(s) + 0.91 HfN(s) + 130000 H2(g) + 43000 N2(g) + 2.9 HI(g) + 1.1 I(g)", "doubt": "For its gases to leave at 575 °C, the model's crowding has to weaken their binding: I's by at least 1.2 eV. On a real face they may stay, or react in another way.", "route": "One closed route along that cycle's net flows, for one unit of HfN. Others run beside it, so its net reaction needn't be the balance.", "net": {"reaction": "HfI4(g) + 1/2 H2(g) + NH3(g) → HfN(s) + 4 HI(g)", "electronic energy, and free energy at 200, 300 and 400 °C with each gas at 1 bar, in eV": {"rev-vdW-DF2": [2.11, 0.88, 0.71, 0.54], "r²SCAN+rVV10": [2.36, 1.14, 0.97, 0.79], "optB88-vdW": [2.27, 1.04, 0.87, 0.7], "RPBE": [2.84, 1.62, 1.45, 1.28]}, "agreement": "The functionals agree on the sign at 300 °C, where they differ by up to 0.74 eV, or 74% of its mean size."}, "doses": [{"dose": "HfI4", "sum": "HfI4(g) → HfI4*", "steps": [{"step": "HfI4(g) → HfI4*", "rev-vdW-DF2": [-4.8, 0.0, 3.5, 3.4, 3.4], "r²SCAN+rVV10": [-5.5, 0.0, 3.5, 3.4, 3.4], "optB88-vdW": [-4.97, 0.0, 3.5, 3.4, 3.4], "RPBE": [-2.73, 0.0, 3.5, 3.4, 3.4]}]}, {"dose": "NH3", "sum": "HfI4* + 4/3 NH3(g) → 1/3 Hf3N4(s) + 4 HI(g)", "steps": [{"step": "NH3(g) → NH3*", "times": "4/3", "rev-vdW-DF2": [-1.07, 0.0, 5.3, 5.2, 5.2], "r²SCAN+rVV10": [-1.17, 0.0, 5.3, 5.2, 5.2], "optB88-vdW": [-1.11, 0.0, 5.3, 5.2, 5.2], "RPBE": [-0.59, 0.0, 5.3, 5.2, 5.2]}, {"step": "NH3* → NH2* + H*", "times": "4/3", "rev-vdW-DF2": [-0.43, 1.02, 2.7, 4.3, 5.4], "r²SCAN+rVV10": [-0.74, 0.99, 3.0, 4.5, 5.6], "optB88-vdW": [-0.59, 1.06, 2.3, 4.0, 5.2], "RPBE": [-0.46, 1.06, 2.2, 3.9, 5.1], "bonds_at_the_saddle": "N–H 1.46 Å", "log10_prefactor": 13.3}, {"step": "HfI4* + NH2* → Hf(NH2)I4*", "rev-vdW-DF2": [0.08, 1.1, 1.3, 3.4, 4.8], "r²SCAN+rVV10": [0.12, 1.2, 0.2, 2.4, 4.0], "optB88-vdW": [0.09, 1.09, 1.4, 3.4, 4.8], "RPBE": [-0.14, 0.92, 3.2, 4.9, 6.1], "bonds_at_the_saddle": "Hf–N 2.95 Å", "log10_prefactor": 13.0}, {"step": "Hf(NH2)I4* → Hf(NH2)I3* + I*", "rev-vdW-DF2": [-0.9, 0.28, 9.5, 10.1, 10.4], "r²SCAN+rVV10": [-1.03, 0.25, 9.8, 10.3, 10.6], "optB88-vdW": [-0.92, 0.23, 10.0, 10.5, 10.8], "RPBE": [-0.88, 0.28, 9.6, 10.1, 10.5], "bonds_at_the_saddle": "Hf–I 4.20 Å", "log10_prefactor": 12.5}, {"step": "Hf(NH2)I3* → Hf(NH)I3* + H*", "rev-vdW-DF2": [-0.27, 1.35, 0.5, 2.7, 4.3], "r²SCAN+rVV10": [-0.5, 1.38, 0.1, 2.4, 4.0], "optB88-vdW": [-0.42, 1.34, 0.6, 2.8, 4.4], "RPBE": [-0.41, 1.42, -0.2, 2.1, 3.8], "bonds_at_the_saddle": "N–H 1.49 Å", "log10_prefactor": 14.6}, {"step": "Hf(NH)I3* → HfNI3* + H*", "rev-vdW-DF2": [0.37, 1.78, -4.8, -1.7, 0.5], "r²SCAN+rVV10": [0.14, 1.79, -5.0, -1.9, 0.3], "optB88-vdW": [0.22, 1.76, -4.5, -1.5, 0.6], "RPBE": [0.23, 1.84, -5.4, -2.2, 0.0], "bonds_at_the_saddle": "N–H 1.55 Å", "log10_prefactor": 13.9}, {"step": "HfNI3* → HfNI2* + I*", "rev-vdW-DF2": [0.21, 0.32, 9.0, 9.6, 10.0], "r²SCAN+rVV10": [0.19, 0.36, 8.6, 9.3, 9.7], "optB88-vdW": [0.19, 0.3, 9.2, 9.8, 10.2], "RPBE": [-0.06, 0.26, 9.6, 10.1, 10.5], "bonds_at_the_saddle": "Hf–I 4.90 Å", "log10_prefactor": 12.4}, {"step": "HfNI2* → HfNI* + I*", "rev-vdW-DF2": [0.4, 0.73, 5.0, 6.4, 7.3], "r²SCAN+rVV10": [0.23, 0.61, 6.3, 7.4, 8.2], "optB88-vdW": [0.31, 0.66, 5.7, 6.9, 7.8], "RPBE": [0.19, 0.73, 4.9, 6.3, 7.3], "bonds_at_the_saddle": "Hf–I 3.66 Å", "log10_prefactor": 12.8}, {"step": "HfNI* → HfN* + I*", "rev-vdW-DF2": [0.33, 0.46, 7.4, 8.3, 8.9], "r²SCAN+rVV10": [0.35, 0.54, 6.5, 7.6, 8.3], "optB88-vdW": [0.3, 0.44, 7.6, 8.5, 9.0], "RPBE": [0.22, 0.47, 7.3, 8.2, 8.8], "bonds_at_the_saddle": "Hf–I 5.57 Å", "log10_prefactor": 12.3}, {"step": "HfN* → HfN(s), as at a kink, with no saddle by assumption", "reaction_energy_eV": {"rev-vdW-DF2": -3.27, "r²SCAN+rVV10": -3.31, "optB88-vdW": -3.12, "RPBE": -2.89}}, {"step": "NH2* → NH* + H*", "times": "1/3", "rev-vdW-DF2": [0.66, 1.87, -4.5, -1.3, 0.9], "r²SCAN+rVV10": [0.42, 1.88, -4.6, -1.5, 0.8], "optB88-vdW": [0.47, 1.81, -3.8, -0.8, 1.4], "RPBE": [0.33, 1.72, -2.9, 0.0, 2.0], "bonds_at_the_saddle": "N–H 1.61 Å", "log10_prefactor": 15.1}, {"step": "NH* → H* + N*", "times": "1/3", "rev-vdW-DF2": [0.97, 2.07, -8.2, -4.6, -2.1], "r²SCAN+rVV10": [0.78, 2.12, -8.7, -5.0, -2.4], "optB88-vdW": [0.86, 2.08, -8.2, -4.6, -2.1], "RPBE": [1.05, 2.3, -10.6, -6.6, -3.7], "bonds_at_the_saddle": "N–H 1.70 Å", "log10_prefactor": 13.6}, {"step": "3 HfN(s) + N* → Hf3N4(s)", "times": "1/3", "reaction_energy_eV": {"rev-vdW-DF2": -1.29, "r²SCAN+rVV10": -1.35, "optB88-vdW": -1.24, "RPBE": -0.97}}, {"step": "H* + I* → HI(g)", "times": "4", "note": "No minimum was found for HI*, whose pieces stand for it.", "rev-vdW-DF2": [2.96, 2.96, -15.9, -10.6, -6.8], "r²SCAN+rVV10": [3.54, 3.54, -22.1, -15.7, -11.1], "optB88-vdW": [3.18, 3.18, -18.3, -12.5, -8.5], "RPBE": [2.68, 2.68, -13.0, -8.2, -4.7], "log10_prefactor": 15.4}]}, {"dose": "H2", "sum": "1/3 Hf3N4(s) + 1/2 H2(g) → HfN(s) + 1/3 NH3(g)", "steps": [{"step": "H2(g) → H2*", "times": "1/2", "rev-vdW-DF2": [-0.15, 0.0, 5.8, 5.7, 5.7], "r²SCAN+rVV10": [-0.22, 0.0, 5.8, 5.7, 5.7], "optB88-vdW": [-0.16, 0.0, 5.8, 5.7, 5.7], "RPBE": [0.05, 0.05, 4.2, 4.5, 4.7]}, {"step": "Hf3N4(s) → 3 HfN(s) + N*", "times": "1/3", "reaction_energy_eV": {"rev-vdW-DF2": 1.29, "r²SCAN+rVV10": 1.35, "optB88-vdW": 1.24, "RPBE": 0.97}}, {"step": "H2* → 2 H*", "times": "1/2", "rev-vdW-DF2": [-0.57, 0.58, 6.6, 7.4, 8.0], "r²SCAN+rVV10": [-0.92, 0.45, 7.9, 8.6, 9.0], "optB88-vdW": [-0.73, 0.55, 6.9, 7.7, 8.2], "RPBE": [-0.76, 0.58, 6.5, 7.4, 8.0], "bonds_at_the_saddle": "H–H 1.17 Å", "log10_prefactor": 12.5}, {"step": "2 NH2* → NH3* + NH*", "times": "1/3", "rev-vdW-DF2": [1.08, 1.08, 3.5, 5.6, 7.1], "r²SCAN+rVV10": [1.15, 1.15, 2.7, 5.0, 6.6], "optB88-vdW": [1.06, 1.06, 3.7, 5.8, 7.3], "RPBE": [0.8, 0.8, 6.5, 8.1, 9.2], "bonds_at_the_saddle": "N–H 1.41 Å, N–H 1.25 Å", "log10_prefactor": 15.1}, {"step": "NH3* → NH3(g)", "times": "1/3", "rev-vdW-DF2": [1.07, 1.07, 4.5, 6.3, 7.5], "r²SCAN+rVV10": [1.17, 1.17, 3.4, 5.4, 6.7], "optB88-vdW": [1.11, 1.11, 4.1, 5.9, 7.2], "RPBE": [0.59, 0.59, 9.6, 10.5, 11.1], "log10_prefactor": 15.7}, {"step": "NH* + H* → NH2*", "rev-vdW-DF2": [-0.66, 1.21, 0.0, 2.2, 3.8], "r²SCAN+rVV10": [-0.42, 1.47, -2.7, 0.0, 1.9], "optB88-vdW": [-0.47, 1.34, -1.4, 1.1, 2.8], "RPBE": [-0.33, 1.38, -1.8, 0.7, 2.5], "bonds_at_the_saddle": "N–H 1.61 Å", "log10_prefactor": 12.9}, {"step": "NH2* + N* → 2 NH*", "times": "1/3", "rev-vdW-DF2": [-0.31, 0.41, 10.1, 10.6, 11.0], "r²SCAN+rVV10": [-0.36, 0.4, 10.2, 10.7, 11.0], "optB88-vdW": [-0.39, 0.43, 9.9, 10.5, 10.9], "RPBE": [-0.72, 0.39, 10.3, 10.8, 11.1], "bonds_at_the_saddle": "N–H 1.33 Å, N–H 1.31 Å", "log10_prefactor": 14.2}]}]}, "competing_reactions": {"fastest_steps_of_each_reactant_and_ligand": {"HfI4*": [{"step": "HfI4* → HfI3* + I*", "rev-vdW-DF2": [0.51, 0.72, 5.1, 6.5, 7.4], "r²SCAN+rVV10": [0.3, 0.59, 6.5, 7.6, 8.4], "optB88-vdW": [0.45, 0.67, 5.7, 7.0, 7.9], "RPBE": [0.16, 0.63, 6.1, 7.3, 8.1], "bonds_at_the_saddle": "Hf–I 4.25 Å", "log10_prefactor": 12.8}, {"step": "HfI4* + H* → HfI3* + H* + I*", "note": "No minimum was found for HI*, whose pieces stand for it.", "rev-vdW-DF2": [0.51, 2.67, -14.4, -9.5, -6.1], "r²SCAN+rVV10": [0.3, 2.96, -17.6, -12.1, -8.3], "optB88-vdW": [0.45, 2.74, -15.2, -10.2, -6.6], "RPBE": [0.16, 2.6, -13.7, -8.9, -5.5], "bonds_at_the_saddle": "Hf–I 4.86 Å, I–H 1.79 Å", "log10_prefactor": 13.9}, {"step": "HfI4* → HfI4(g)", "rev-vdW-DF2": [4.8, 4.8, -31.9, -23.2, -17.1], "r²SCAN+rVV10": [5.5, 5.5, -39.3, -29.3, -22.3], "optB88-vdW": [4.97, 4.97, -33.6, -24.6, -18.3], "RPBE": [2.73, 2.73, -9.8, -4.9, -1.5], "log10_prefactor": 19.1}], "NH3*": [{"step": "NH3* + NH* → 2 NH2*", "rev-vdW-DF2": [-1.08, 0.0, 13.0, 13.1, 13.1], "r²SCAN+rVV10": [-1.15, 0.0, 13.0, 13.1, 13.1], "optB88-vdW": [-1.06, 0.0, 13.0, 13.1, 13.1], "RPBE": [-0.8, 0.0, 13.0, 13.1, 13.1], "bonds_at_the_saddle": "N–H 1.41 Å, N–H 1.25 Å", "log10_prefactor": 13.1}, {"step": "NH3* + N* → NH2* + NH*", "rev-vdW-DF2": [-1.4, 0.0, 13.0, 13.1, 13.1], "r²SCAN+rVV10": [-1.51, 0.0, 13.0, 13.1, 13.1], "optB88-vdW": [-1.45, 0.0, 13.0, 13.1, 13.1], "RPBE": [-1.52, 0.0, 13.0, 13.1, 13.1], "bonds_at_the_saddle": "N–H 1.44 Å, N–H 1.26 Å", "log10_prefactor": 13.1}, {"step": "NH3* → NH3(g)", "values": "as above"}, {"step": "NH3* → NH2* + H*", "values": "as above"}], "H2*": [{"step": "H2* → H2(g)", "rev-vdW-DF2": [0.15, 0.15, 12.4, 12.5, 12.6], "r²SCAN+rVV10": [0.22, 0.22, 11.7, 11.9, 12.1], "optB88-vdW": [0.16, 0.16, 12.3, 12.5, 12.5], "RPBE": [-0.05, 0.0, 13.0, 13.1, 13.1], "log10_prefactor": 13.9}, {"step": "H2* → 2 H*", "values": "as above"}, {"step": "H2* + I* → 2 H* + I*", "note": "Its top isn't a converged saddle, but is held where a learned potential's was. No minimum was found for HI*, whose pieces stand for it.", "rev-vdW-DF2": [-0.57, 1.96, -8.4, -4.9, -2.4], "r²SCAN+rVV10": [-0.92, 2.11, -10.0, -6.2, -3.6], "optB88-vdW": [-0.73, 1.96, -8.4, -4.9, -2.4], "RPBE": [-0.76, 1.94, -8.1, -4.7, -2.3], "log10_prefactor": 12.3}]}, "the_precursor_alone": {"about": "One dose and purge of the precursor on the clean face at 400 °C, in rev-vdW-DF2's simulation.", "gases_given_off_less_taken_up_per_nm2": {"HfI4(g)": -1.8}, "left_on_each_nm2": {"HfI4*": 1.7, "I*": 0.52, "Hf*": 0.13}, "one_of_its_routes": "HfI4(g) → HfI4*", "steps": [{"step": "HfI4(g) → HfI4*", "values": "as above"}]}, "by_thermodynamics": {"about": "Each reactant's most favourable overall reaction by itself or with the film, whatever its rate, among the calculated solids and this network's gases, by rev-vdW-DF2's free energy at 300 °C.", "HfI4": "none", "NH3": {"reaction": "3 HfN(s) + NH3(g) → Hf3N4(s) + 3/2 H2(g)", "electronic energy, and free energy at 200, 300 and 400 °C with each gas at 1 bar, in eV": {"rev-vdW-DF2": [-0.07, -0.45, -0.47, -0.5], "r²SCAN+rVV10": [-0.35, -0.73, -0.75, -0.77], "optB88-vdW": [-0.27, -0.65, -0.67, -0.69], "RPBE": [0.44, 0.06, 0.04, 0.02]}, "agreement": "The functionals disagree on the sign at 300 °C, where they differ by up to 0.79 eV, or 164% of its mean size."}, "H2": "none"}, "decomposition_in_the_gas": {"method": "Single points in Gaussian bases in our DFT code, on PBE0-D3(BJ) structures, for the single steps that a search with the learned potential OrbMol-v2 found likeliest. Saddles have transition-state theory's rates, and bonds that break without one a ceiling, from rejoining at every collision. The rates are for 10 Pa of the vapour in 100 Pa of N2, and are forward ones alone, so less is lost where the products rejoin. Surfaces, chains and routes of several steps aren't counted, and can be far faster. Against 5 measured rates of silanes' and aluminium alkyls' eliminations at high pressure, the rates were off by a mean factor of 18.1 in ωB97M-V, 19.8 in PBE0-D3(BJ) and 86.0 in r²SCAN-D4. As free-energy barriers, in ωB97M-V, 8 differences between them of over 0.2 eV (0.68 on average) were 29% off, and 100% had the right sign. So ωB97M-V missed our pass mark (tenfold, with differences under 50% off and 85% right in sign). No transition metal's rate was checked, nor the slowing at low pressure. These rates aren't in the simulation.", "HfI4": {"fastest_at_400_°C": "HfI4 → HfI3 + I", "log10 of a ceiling on the calculated channels' forward rate per second at 200, 300 and 400 °C": {"ωB97M-V": [-20.1, -14.1, -10.0], "PBE0-D3(BJ)": [-21.8, -15.4, -11.1], "r²SCAN-D4": [-21.5, -15.2, -10.9], "ωB97M(2)": [-22.6, -16.1, -11.7], "CCSD(T)": [-22.4, -15.9, -11.5]}}, "NH3": {"fastest_at_400_°C": "NH3 → NH2 + H", "log10 of a ceiling on the calculated channels' forward rate per second at 200, 300 and 400 °C": {"ωB97M-V": [-38.2, -29.6, -23.6], "PBE0-D3(BJ)": [-36.8, -28.6, -22.7], "r²SCAN-D4": [-36.3, -28.1, -22.3], "ωB97M(2)": [-38.4, -29.8, -23.8], "CCSD(T)": [-37.9, -29.4, -23.5]}}, "H2": {"fastest_at_400_°C": "H2 → 2 H", "log10 of a ceiling on the calculated channels' forward rate per second at 200, 300 and 400 °C": {"ωB97M-V": [-39.8, -31.6, -25.8], "PBE0-D3(BJ)": [-38.0, -30.1, -24.5], "r²SCAN-D4": [-39.4, -31.3, -25.6], "ωB97M(2)": [-39.8, -31.6, -25.8], "CCSD(T)": [-40.2, -31.9, -26.1]}}}}, "simulated_growth": {"about": "Simulated every 25 °C. Growth is the metal's atoms a nm² in the last cycle, and counts from 0.15. It's unlimited, as in chemical vapour deposition, if it's over 30 or if a dose of the precursor by itself still deposits over a quarter as much after 200 to 1,900 s of it, on the shared steps, which lack any traps or routes that this cycle's add. That deposit may then still be changing, by tenfold or more. What one reactant deposits otherwise is named at about that share, and etching is a net loss of the metal. Such rates assume an endless supply of gas. Self-limited growth needn't be saturated, since the cycle may clear the residues that stop a reactant by itself. A window is where growth is self-limited, the metal's share of the deposit is within 9 at.% of the film's, the precursor doesn't go on depositing with its residues, and no foreign solid is named. One is named only if it's favoured at the end of every dose (in unlimited growth, of the precursor's), among the elements and the incomplete set of compounds, nearly all binary, that were calculated. The face also has to hold over one atom a nm² of each of its foreign elements, even if only in whole ligands, so a solid may be favoured within a window too. Of several, the one that gains most for each of its atoms is named, though another may be more stable. Here a deposit with over 7 N for 6 Hf is off the film's composition too, since Hf3N4 would otherwise count as HfN. All four functionals put every checked deposition from a halide, a carbonyl or RuO4 too far uphill, by about half of its enthalpy's mean size, so a lack of growth, or etching, may be false even where they agree.", "doubt": "On a nitride the model has only some of the states through which a real cycle may run, and the metal has to lose its halogens and organic ligands before it joins the film. That can decide the outcome, so a lack of growth may be false.", "rev-vdW-DF2": {"outcomes": {"50 to 500 °C": "no growth of HfN", "525 to 550 °C": "no growth of HfN; a dose converts or removes nearly all of the main solid within reach, so the amounts may depend on that assumed depth", "575 to 650 °C": "self-limited growth; a dose converts or removes nearly all of the main solid within reach, so the amounts may depend on that assumed depth"}, "°C": [100, 150, 200, 250, 300, 350, 400], "Hf in a cycle": [0, 0, 0, 0, 0, 0.014, 0.0082], "N in a cycle": [0.011, 0, 0, 0, 0, 0.019, 0.011], "Hf from the precursor alone": [0, 0, 0, 0, 0, 0, 0], "at_400_°C_where_the_cycles_give_no_growth": {"left_on_each_nm2": {"I*": 4.9}}}, "r²SCAN+rVV10": {"outcomes": {"50 to 550 °C": "no growth of HfN", "575 to 600 °C": "no growth of HfN; a dose converts or removes nearly all of the main solid within reach, so the amounts may depend on that assumed depth", "625 to 650 °C": "self-limited growth; a dose converts or removes nearly all of the main solid within reach, so the amounts may depend on that assumed depth"}, "°C": [100, 150, 200, 250, 300, 350, 400], "Hf in a cycle": [0, 0, 0, 0, 0, 0, 0.0087], "N in a cycle": [0, 0, 0, 0, 0, 0, 0.011], "Hf from the precursor alone": [0, 0, 0, 0, 0, 0, 0], "at_400_°C_where_the_cycles_give_no_growth": {"left_on_each_nm2": {"HfNI3*": 1.5, "I*": 1.3}, "most_limiting_step": "H* + I* → HI(g), in the dose and purge of H2. Its barrier on the bare face is 3.54 eV. Made ten times faster both ways, it raises the growth a few cycles later from 0.0087 to 0.038, the most of 22 tried that pile up no residue. Over the last 20 of 200 more cycles the mean growth is 0.035 with that haste, and 0.0087 without."}}, "optB88-vdW": {"outcomes": {"50 to 500 °C": "no growth of HfN", "525 to 600 °C": "no growth of HfN; a dose converts or removes nearly all of the main solid within reach, so the amounts may depend on that assumed depth", "625 to 650 °C": "self-limited growth; a dose converts or removes nearly all of the main solid within reach, so the amounts may depend on that assumed depth"}, "°C": [100, 150, 200, 250, 300, 350, 400], "Hf in a cycle": [0, 0, 0, 0, 0.0051, 0.0083, 0.006], "N in a cycle": [0.0076, 0, 0, 0, 0.0068, 0.011, 0.0077], "Hf from the precursor alone": [0, 0, 0, 0, 0, 0, 0], "at_400_°C_where_the_cycles_give_no_growth": {"left_on_each_nm2": {"I*": 4.9}, "most_limiting_step": "H* + I* → HI(g), in the dose and purge of NH3. Its barrier on the bare face is 3.18 eV. Made ten times faster both ways, it raises the growth a few cycles later from 0.006 to 0.009, the most of 22 tried that pile up no residue. Over the last 20 of 200 more cycles the mean growth is 0.009 with that haste, and 0.006 without."}}, "RPBE": {"outcomes": {"50 to 425 °C": "no growth of HfN", "450 to 625 °C": "self-limited growth; a dose converts or removes nearly all of the main solid within reach, so the amounts may depend on that assumed depth", "650 °C": "no growth of HfN; a dose converts or removes nearly all of the main solid within reach, so the amounts may depend on that assumed depth"}, "°C": [100, 150, 200, 250, 300, 350, 400], "Hf in a cycle": [0, 0, 0, 0.012, 0.0076, 0.012, 0.016], "N in a cycle": [0, 0.02, 0, 0.016, 0.01, 0.016, 0.02], "Hf from the precursor alone": [0, 0, 0, 0, 0, 0, 0], "at_400_°C_where_the_cycles_give_no_growth": {"left_on_each_nm2": {"I*": 3.5}, "most_limiting_step": "H* + I* → HI(g), in the dose and purge of H2. Its barrier on the bare face is 2.68 eV. Made ten times faster both ways, it raises the growth a few cycles later from 0.016 to 0.1, the most of 22 tried that pile up no residue. Over the last 20 of 200 more cycles the mean growth is 0.1 with that haste, and 0.016 without."}}, "rev-vdW-DF2, if every adsorbate crowds every other": {"50 to 325 °C": "no growth of HfN", "350 to 625 °C": "self-limited growth, off the film's composition", "650 °C": "self-limited growth; a dose converts or removes nearly all of the main solid within reach, so the amounts may depend on that assumed depth"}, "rev-vdW-DF2, if a metal atom can join or leave the film with one halogen, as at a kink": {"50 to 500 °C": "no growth of HfN", "525 to 550 °C": "no growth of HfN; a dose converts or removes nearly all of the main solid within reach, so the amounts may depend on that assumed depth", "575 to 650 °C": "self-limited growth; a dose converts or removes nearly all of the main solid within reach, so the amounts may depend on that assumed depth"}}, "one_simulated_cycle": {"about": "Cycle 5 of rev-vdW-DF2's simulation at 575 °C, on each nm². Only the largest amounts are given.", "doses": [{"dose": "HfI4", "gases_given_off_less_taken_up": {"HfI4(g)": -0.23, "I(g)": 0.22, "I2(g)": 0.0083, "HfI3(g)": 0.0052}, "left_after_its_purge": {"I*": 4.3, "HfI4*": 0.21}, "change_in_solids": {"HfN(s)": 0.068}}, {"dose": "NH3", "gases_given_off_less_taken_up": {"H2(g)": 26000, "NH3(g)": -18000, "N2(g)": 8800, "HI(g)": 0.46, "HfI4(g)": 0.023}, "left_after_its_purge": {"I*": 4.6}, "change_in_solids": {"HfN(s)": -6.7, "Hf3N4(s)": 2.3}}, {"dose": "H2", "gases_given_off_less_taken_up": {"H2(g)": -3.5, "NH3(g)": 2.3, "HI(g)": 0.13}, "left_after_its_purge": {"I*": 4.5}, "change_in_solids": {"HfN(s)": 6.9, "Hf3N4(s)": -2.3}}]}, "simulated_window_up_to_400_°C": {"rev-vdW-DF2": "none", "r²SCAN+rVV10": "none", "optB88-vdW": "none", "RPBE": "none", "agreement": "No functional has one.", "rev-vdW-DF2, if every adsorbate crowds every other": "none", "rev-vdW-DF2, if the steps whose tops weren't found have no barrier": "none", "rev-vdW-DF2, if a metal atom can join or leave the film with one halogen, as at a kink": "none"}}